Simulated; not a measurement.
{"formula": "Nb3Mn2Ru", "space_group": "P4/mmm", "property": "orbital make-up of the electronic states", "method": {"name": "r²SCAN, with Löwdin's projections of the states", "program": "our DFT code", "known_error": "In our tests on 61 crystals, our DFT code and VASP agreed within 0.05 eV on a centre and 1 point on a share nine times in ten, but another choice of orbitals often changes a share by 10 to 60% of itself, and typically moves a centre by 0.1 eV, or by 0.3 for an early metal's d and 0.7 for a metal's p."}, "notes": ["Our DFT code projects the states on free atoms' orbitals, made orthogonal by Löwdin's method, and our own script averages over energy, so counts and shares are approximate.", "A shell's centre is the mean energy of the middle 80% of its filled states, over all its element's atoms, and its marks are the means around their 10% and 90% points. Its count includes its share of the bonds, so a formally empty shell has one too.", "Energies are from the Fermi level, and states are counted down to −12 eV, or −17 for Nb 4d. A shell may have gaps between its marks, so its centre is a mean and needn't be a level. Weight in a distant band can pull a mark far out, and the centre too.", "Densities of states are of both spins, and are converged to about 5%, except beside narrow peaks and in dips. Those at the Fermi level are averaged over about 0.1 eV, so beside a steep edge they take in its tail.", "The rest of the states lies in shells that aren't named, such as most elements' outer s, or in no orbital, as between the atoms. Most metals' empty p shells aren't projected on, so their neighbours' counts and shares take in part of that weight."], "structure": {"cell": {"a": 3.084, "c": 9.292}, "sites": [["Nb", "1a", 0, 0, 0], ["Nb", "2g", 0, 0, 0.3233], ["Mn", "2h", 0.5, 0.5, 0.1657], ["Ru", "1d", 0.5, 0.5, 0.5]], "relaxed_in": "r²SCAN", "starting_structure": "a calculated one from the Alexandria database"}, "values": {"filled_shells": {"Nb 4d": {"electrons_per_atom": 4.2, "centre_eV": -3.22, "lower_mark_eV": -5.0, "upper_mark_eV": -1.4}, "Mn 3d": {"electrons_per_atom": 5.9, "centre_eV": -2.24, "lower_mark_eV": -3.9, "upper_mark_eV": -1.1}, "Ru 4d": {"electrons_per_atom": 7.3, "centre_eV": -3.54, "lower_mark_eV": -5.2, "upper_mark_eV": -1.7}}, "states_at_the_fermi_level_per_eV_per_atom": 0.47, "mean_states_per_eV_per_atom_in_ranges_from_the_fermi_level": {"−1.5 to 0 eV": 0.54, "−0.3 to 0 eV": 0.37, "0 to 0.3 eV": 0.75, "0 to 1.5 eV": 1.66}, "shares_at_the_fermi_level_percent": {"Nb 4d": 51, "Mn 3d": 26, "Ru 4d": 15, "the rest": 8}, "states_at_the_fermi_level_per_eV_per_atom_of_its_element": {"Nb 4d": 0.48, "Mn 3d": 0.37, "Ru 4d": 0.42}}, "ground_state": {"method": "r²SCAN", "program": "our DFT code", "energy_above_hull_meV_per_atom": 85, "magnetic_order": "none"}, "notes_on_the_results": {"notes": ["Within 1.5 eV of the Fermi level the density of states, per eV and atom and averaged over about 0.1 eV, is highest (2.71) at +0.70 eV. Within 1.5 eV of the Fermi level it is lowest (0.28) at −0.50 eV."]}, "run_times": {"this_property": ["Our DFT code, r²SCAN single point with density of states (6 atoms, 576 k-points, 3,087-point k-mesh for the density of states): 31 s on 4 vCPUs (AMD EPYC)."]}}